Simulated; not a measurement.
{"formula": "Li4PmHo3Se8", "space_group": "R-3m", "property": "refractive index and optical absorption", "method": {"name": "r²SCAN by independent particles, moved to HSE06's gap, without excitons, local fields, phonons or spin–orbit coupling", "program": "our DFT code", "known_error": "We have no test with 4f electrons held in the core, and in our tests on 54 other crystals with direct gaps over 1.2 eV, it missed the refractive index measured below the gap by 3% on average."}, "notes": ["The 4f electrons of Pm and Ho are held in the core, so every transition from or to them is missing, and the real crystal can absorb light below these onsets.", "The onsets share the error of HSE06's gap. In our tests on six semiconductors with 4f electrons in the core, HSE06's gap was narrower than the measured one, mostly an edge of absorption, by 0.35 eV on average and by up to 0.6.", "The remaining notes are on the crystal's structure and ground state.", "Pm and Ho are calculated as trivalent, with their 4f electrons held in the core, so those moments and levels are left out. Their PAW files are pslibrary's, regenerated with an added f projector that was set by agreement with VASP.", "The gap in r²SCAN is typically 20 to 30% too narrow, by our tests."], "values": {"refractive_index_at_long_wavelengths": 2.48, "electronic_permittivity": 6.16, "refractive_index_at_589_nm": 2.66, "refractive_index_at_589_nm_by_polarisation": {"across c": 2.71, "along c": 2.56}, "birefringence_at_long_wavelengths": 0.112, "birefringence_at_589_nm": 0.154, "abbe_number": null, "onset_of_direct_absorption_at_1_per_μm_eV": 3.38, "onset_above_band_gap_eV": 1.07, "onset_of_direct_absorption_at_10_per_μm_eV": 3.46, "direct_absorption_at_589_nm_per_μm": 0, "efficiency_of_an_ideal_solar_cell_0.5_μm_thick_by_direct_absorption_percent": 2.6}, "structure": {"cell": {"a": 8.14, "c": 19.479}, "sites": [["Li", "3a", 0, 0, 0], ["Li", "9e", 0.5, 0, 0], ["Pm", "3b", 0, 0, 0.5], ["Ho", "9d", 0.5, 0, 0.5], ["Se", "6c", 0, 0, 0.2497], ["Se", "18h", 0.1631, 0.8369, 0.0824]], "relaxed_in": "r²SCAN", "starting_structure": "a calculated one from the Alexandria database"}, "ground_state": {"method": "r²SCAN", "program": "our DFT code", "energy_above_hull_meV_per_atom": 3, "magnetic_order_without_4f_moments": "none"}, "notes_on_the_results": {"notes": ["Every transition is moved up by 0.39 eV, which makes the least direct gap 2.31 eV, as in HSE06. That is also its band gap. The calculated cell is nearly 4 copies of a smaller one, whose bands it folds together, so the least direct gap here may be an indirect gap of that smaller cell.", "The transition across r²SCAN's least direct gap, at Γ in this cell's folded zone, is forbidden or nearly so: its Kane energy 2|p|²/m is under 0.01 eV. The first transition at that point whose mean Kane energy is 1 eV or more lies 1.13 eV higher.", "Direct absorption that is under 1 per μm, but can still matter in a thick piece, begins at the least direct gap of 2.31 eV.", "Up to 9 eV, the mean ε₂, smoothed by 0.1 eV, has peaks of 11 at 4.0 eV and 11 at 6.3 eV.", "The mean index rises by 0.1645 from 656 to 486 nm, for an Abbe number of 10.1, which doesn't count, since the crystal absorbs at or near those wavelengths.", "Sunlight (AM1.5G) offers 8.8 mA/cm² above the band gap of 2.31 eV, of which a film 500 nm thick on a mirror, with no reflection at its front, absorbs 1.4. With only the radiative loss of a perfect absorber with that gap, a film's efficiency would be 2.6%."]}, "run_times": {"this_property": ["Our DFT code, HSE06 single point with band energies (16 atoms, 3×3×3 k-mesh, bands at 2 k-points): 83 s on 16 vCPUs (Intel Xeon).", "Our DFT code, r²SCAN single point with independent-particle optics (16 atoms, 4×4×4 k-mesh, 182 bands, k·p interpolation between the k-points): 2.1 min on 4 vCPUs (Intel Xeon).", "Our DFT code, r²SCAN single point with independent-particle optics (16 atoms, 4×4×4 k-mesh, 1 k-point for the optics, 48 empty bands): 39 s on 4 vCPUs (Intel Xeon).", "Together these used 33 vCPU-minutes."]}}